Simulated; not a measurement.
{"formula": "Ag2CuPSe4", "space_group": "I-4", "property": "relaxed structure and formation energy", "method": {"name": "r²SCAN", "program": "dft", "known_error": "On compounds other than oxides and halides in our tests, it missed measured formation enthalpies by 0.06 eV per atom and volumes by 1.6% on average. Its competing phases and elements may have used one too. Put on one zero, their energies agreed within 0.13 meV per atom in nine of ten, but about one magnetic run in fifty ended in another state."}, "notes": ["A learned potential took the relaxation's first steps, and DFT finished it. No distortion of lower symmetry was looked for, except any that an order of spins or orbitals brings, so the crystal may be unstable against one.", "The hull is built from a list of measured and predicted phases of these elements, in the same method. Most of those were relaxed by a learned potential and then loosely by DFT, which in a few left the potential's cell as it was.", "In our tests the cohesive energies of 22 transition metals missed by 0.4 eV per atom on average, and a compound carries its elements' errors in proportion.", "A label such as Ag1 counts that element's sites, in the structure's order.", "The formation energy is relative to fcc Ag, fcc Cu, black P (measured enthalpies usually start from red P or else from white P, which lies higher) and trigonal Se.", "Our list of phases has no other structure of this formula, so none was compared.", "r²SCAN puts Cu's and Ag's filled d levels too high, so such a compound's gap is typically 0.6 to 1.1 eV too narrow, and can close."], "caution": "Some of these results are doubtful; see the notes after them.", "structure": {"cell": {"a": 5.94, "c": 10.575}, "sites": [["Ag", "2a", 0, 0, 0], ["Ag", "2c", 0, 0.5, 0.25], ["Cu", "2b", 0, 0, 0.5], ["P", "2d", 0, 0.5, 0.75], ["Se", "8g", 0.202, 0.2648, 0.6273]], "relaxed_in": "r²SCAN", "before_relaxation": {"source": "a calculated one from the Alexandria database", "space_group": "I-4", "cell": {"a": 5.973, "c": 10.815}, "sites": [["Ag", "2a", 0, 0, 0], ["Ag", "2c", 0, 0.5, 0.25], ["Cu", "2b", 0, 0, 0.5], ["P", "2d", 0, 0.5, 0.75], ["Se", "8g", 0.2036, 0.2638, 0.6272]]}}, "values": {"formation_energy_eV_per_atom": -0.169, "energy_above_hull_meV_per_atom": 13, "cohesive_energy_eV_per_atom": 3.06, "band_gap_eV": 0.64, "gap_is_direct": true, "least_direct_gap_eV": 0.64, "density_g_per_cm3": 5.57, "volume_Å3_per_atom": 23.32, "magnetic_order": "none", "dimensions_of_bonding": 3, "is_polar": false, "nearest_neighbours_Å": {"P–Se": 2.25, "Cu–Se": 2.39, "Ag–Se": 2.63}, "neighbours": {"Ag1": "4 Se at 2.63 Å [AgSe₄ tetrahedron, angles 105 to 118°]", "Ag2": "4 Se at 2.70 Å [AgSe₄ tetrahedron, angles 103 to 123°]", "Cu": "4 Se at 2.39 Å [CuSe₄ tetrahedron]", "P": "4 Se at 2.25 Å", "Se": "1 P at 2.25 Å, 1 Cu at 2.39 Å and 2 Ag at 2.63 and 2.70 Å"}, "shortest_distances_of_other_pairs_Å": {"Ag–Ag": 3.98, "Ag–Cu": 3.98}, "lowest_mixture_of_other_formulas": [{"formula": "Ag2PSe3", "space_group": "P2_12_12_1", "share_of_atoms": 0.75, "formation_energy_eV_per_atom": -0.174, "structure_is_from": "the Materials Project"}, {"formula": "CuSe", "space_group": "P-3m1", "share_of_atoms": 0.25, "formation_energy_eV_per_atom": -0.203, "structure_is_from": "our own calculations"}], "energy_above_that_mixture_meV_per_atom": 13}, "notes_on_the_results": {"notes": ["With a gap as narrow as this crystal's, r²SCAN can put the wrong valley lowest, as it does in Ge.", "Through its 4 Se, each Ag shares corners with 4 Ag (Ag–Se–Ag 97°), 4 Cu and 4 P. Through its 4 Se, Cu shares corners with 8 Ag and 4 P. Through its 4 Se, P shares corners with 8 Ag and 4 Cu.", "No moments survive from a start with parallel spins.", "The band gap is direct, at Γ."]}, "run_times": {"relaxation_and_ground_state": ["The learned potential PET-MAD, first guess at the structure, which DFT may not use (8 atoms): 19 s on 4 vCPUs (AMD EPYC).", "r²SCAN single point, 3 runs (8 atoms): from 13 s (200 k-points) to 16 s (256 k-points) on 4 vCPUs (AMD EPYC), summing to 43 s.", "r²SCAN relaxation (8 atoms, 5×5×5 k-mesh, 4 steps): 18 s on 4 vCPUs (AMD EPYC).", "r²SCAN single point with band energies, 2 runs (8 atoms, 128 k-points): 13 s (bands at 13 k-points) and 31 s (bands at 97 k-points) on 4 vCPUs (AMD EPYC).", "Together these used 8.3 vCPU-minutes."]}}